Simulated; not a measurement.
{"formula": "Bi2AmO4Br", "space_group": "P4/mmm", "property": "band gap", "method": {"name": "HSE06, without phonons or spin–orbit coupling", "program": "our DFT code", "known_error": "We have no test on such magnets, and in our tests on four magnetic dioxides of actinides HSE06 missed the measured gap by 0.3 eV on average."}, "notes": ["Whether the gap is direct is judged in the zone of the magnetic cell, which is twice as large as the crystal's primitive cell and folds its bands.", "With americium this gap may depend on the code: in our one test, of its diiodide, VASP's was 0.4 eV narrower than our DFT code's.", "Spin–orbit coupling, which is left out, may narrow or close this gap.", "In our tests on 266 insulators with bismuth, it took 0.45 eV off the gap in the median, and up to 1.7.", "HSE06 with spin–orbit coupling isn't set up here for magnets.", "The remaining notes are on the crystal's structure and ground state.", "Nearly all the compounds of Am from which the hull is built are copies of like elements' compounds, so a missing competing phase is likelier than usual.", "A partly filled 5f shell has several states in r²SCAN, and a calculation can end in one that is up to 0.1 eV per atom above the lowest, with another gap and another ranking of the magnetic orders. In our tests against measurement, r²SCAN bound trivalent americium too weakly, by about 0.8 eV for each Am atom, and tetravalent by 0.4. So it can make americium divalent where it really isn't.", "The ground state's moments on americium are the spins alone, without the orbital moments that spin–orbit coupling brings. In trivalent americium, the usual kind, the orbital moment cancels the spin, so americium may really have no moment.", "r²SCAN can give a metal moments that are too large, or that the real one lacks, and can choose the wrong order."], "caution": "The crystal's structure or ground state is in some doubt; see the notes after the results.", "structure": {"cell": {"a": 3.93, "c": 9.323}, "sites": [["Bi", "2g", 0, 0, 0.272], ["Am", "1c", 0.5, 0.5, 0], ["O", "4i", 0, 0.5, 0.1561], ["Br", "1d", 0.5, 0.5, 0.5]], "relaxed_in": "r²SCAN", "starting_structure": "a calculated one, made by putting other elements into a structure from the Materials Project or the Crystallography Open Database, with its cell estimated from like compounds, by learned potentials and a fit to DFT's volumes"}, "values": {"band_gap_eV": 1.33, "gap_type": "indirect, but nearly direct", "least_direct_gap_eV": 1.35, "band_gap_with_spin_orbit_eV": null}, "ground_state": {"method": "r²SCAN", "program": "our DFT code", "energy_above_hull_meV_per_atom": 0, "band_gap_eV": 0.0, "band_gap_with_spin_orbit_eV": 0.0, "magnetic_order": "antiferromagnetic"}, "notes_on_the_results": {"notes": ["The structure was relaxed as a metal's, since r²SCAN leaves it no gap.", "The remaining notes are on the crystal's structure and ground state.", "r²SCAN puts the filled 5f levels of americium too high and the empty ones too low, which can close a gap. Such salts are usually insulators, so the real crystal may well have a gap.", "Spin–orbit coupling takes the ground state's density of states at the Fermi level from 0.09 to 0.00 per eV per atom."]}, "run_times": {"this_property": ["Our DFT code, HSE06 single point with band energies (16 atoms, 75 k-points, bands at 6 k-points, spin-polarised): 5.7 min on 16 vCPUs (AMD EPYC).", "Our DFT code, HSE06 single point with band energies (16 atoms, 75 k-points, bands at 6 k-points, spin-polarised): 3.5 min on 32 vCPUs (AMD EPYC).", "Our DFT code, PBEsol+U single point, 2 runs (16 atoms, 9 k-points, spin-polarised): 7 s each on 4 vCPUs (AMD EPYC).", "Our DFT code, PBEsol+U search for the lowest filling of the orbitals (16 atoms, 9 k-points, spin-polarised, light settings): 6 s on 4 vCPUs (AMD EPYC).", "Together these used 3.4 vCPU-hours."]}}